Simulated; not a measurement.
{"formula": "C16H14F6N4O6S2Te2", "space_group": "P-1", "property": "spin–orbit splittings at the band edges", "method": {"name": "r²SCAN with spin–orbit coupling", "program": "dft", "known_error": "In our tests on 11 semiconductors with no atom heavier than tellurium, r²SCAN's split-off energies were typically 5% under the measured ones (in Carrier and Wei, arXiv:cond-mat/0403409), while its gaps are usually too narrow, and its spin splittings have had only one test against measurement (Sakano et al., arXiv:1205.3005)."}, "notes": ["The bands, and so the gap, were made self-consistent with spin–orbit coupling, with no atom moved.", "The crystal has an inversion, which with time reversal keeps every level twofold, so no band's spins are split.", "Coordinates of k are in the reciprocal axes of the conventional cell."], "caution": "The crystal's structure or ground state is in some doubt; see the notes after the results.", "structure": {"cell": {"a": 6.647, "b": 7.967, "c": 11.062, "alpha": 101.56, "beta": 94.44, "gamma": 107.35}, "sites": [["C", "2i", -0.0018, 0.2099, 0.1968], ["C", "2i", 0.0469, 0.0809, 0.2547], ["C", "2i", 0.1001, 0.2556, 0.0908], ["C", "2i", 0.1902, 0.0017, 0.2096], ["C", "2i", 0.2428, 0.7278, 0.6603], ["C", "2i", 0.2464, 0.1674, 0.0457], ["C", "2i", 0.2899, 0.0454, 0.1054], ["C", "2i", 0.3186, 0.2289, 0.5604], ["H", "2i", 0.0294, 0.9535, 0.6669], ["H", "2i", 0.1234, 0.6902, 0.5775], ["H", "2i", 0.3387, 0.8698, 0.674], ["H", "2i", 0.2297, 0.9036, 0.2537], ["H", "2i", 0.3198, 0.199, 0.9653], ["H", "2i", 0.4024, 0.9773, 0.0745], ["H", "2i", 0.3451, 0.6443, 0.6478], ["O", "2i", 0.2806, 0.6759, 0.3447], ["O", "2i", 0.448, 0.2, 0.7811], ["O", "2i", 0.5023, 0.5025, 0.746], ["N", "2i", 0.05, 0.3789, 0.0428], ["N", "2i", 0.1376, 0.7029, 0.7692], ["Te", "2i", 0.1627, 0.5217, 0.879], ["S", "2i", 0.4787, 0.6767, 0.2989], ["F", "2i", 0.1249, 0.2263, 0.5896], ["F", "2i", 0.3074, 0.0591, 0.5078], ["F", "2i", 0.3629, 0.3288, 0.4766]], "relaxed_in": "r²SCAN+rVV10", "starting_structure": "a measured one from the Crystallography Open Database"}, "values": {"r²SCAN_gap_without_the_coupling_eV": 1.48, "r²SCAN_gap_with_the_coupling_eV": 1.48, "valence_top_at": "zone-boundary point k = (0, 0.5, 0)", "conduction_bottom_at": "Γ", "valence_spin_splitting_meV": 0, "valence_spin_splitting_coefficient_α_eV_Å": 0, "conduction_spin_splitting_meV": 0, "conduction_spin_splitting_coefficient_α_eV_Å": 0}, "ground_state": {"method": "r²SCAN+rVV10", "program": "dft", "energy_above_hull_meV_per_atom": 320, "magnetic_order": "none"}, "notes_on_the_results": {"notes": ["Without the coupling, neither edge is a threefold level that lies clear of the other bands, so no split-off energy is given.", "The remaining notes are on the crystal's structure and ground state.", "Its volume ends 8% smaller than in the measured structure from which it began. The calculation leaves out thermal and zero-point expansion.", "In our tests on crystals of molecules, so narrow a gap in r²SCAN+rVV10 was typically 25 to 40% narrower than HSE06's, which may itself be too narrow."]}, "run_times": {"this_property": ["r²SCAN single point, 2 runs (50 atoms): 11 s (18 k-points) and 15 s (90 k-points) on 16 vCPUs.", "r²SCAN single point with band energies, 3 runs (50 atoms, 18 k-points): from 19 s (bands at 15 k-points) to 40 s (bands at 109 k-points) on 16 vCPUs (Intel Xeon), summing to 83 s.", "r²SCAN+SOC single point with band energies (50 atoms, 18 k-points, with a search for the band edges over many further k-points): 53 s on 16 vCPUs (Intel Xeon).", "Together these used 43 vCPU-minutes."]}}